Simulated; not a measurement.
{"material": "amorphous Al₇₅Mg₂₅ oxide", "family": "silicate glasses and oxynitrides", "design": {"base": "Al", "second": "Mg", "second_percent": 25, "third": null, "third_percent": 0, "fourth": null, "fourth_percent": 0, "nitrogen": 0}, "nominal_atomic_percent": {"Al": 31.58, "Mg": 10.53, "O": 57.89}, "method": "One cell of this glass, which learned potentials quenched from the melt and DFT then relaxed. One cell's values scatter about the glass's. Springs kept the hot anions from pairing. So fast a quench leaves more disorder than a real glass has, and the composition may really crystallise or unmix. VASP then calculated the cells in r²SCAN+rVV10 at one k-point, without spin. A cell counts as relaxed if no force is over 0.15 eV/Å. A learned potential proposes how the ions follow a strain or a field, and directions in which it slides are pinned. That can leave one cell's modulus a fifth too high. The moduli are Voigt's averages, an upper bound. Neighbours are counted within 1.32 times the cation's usual distance to its three nearest anions, and their means are over the cations. The mean bond length averages each kind of bond's median. The formation energy is from the elements' crystals and molecules, whose runs had their own cutoff and k-meshes, with no correction. The electrons' responses are plain r²SCAN's. The spectrum is of independent electrons on a finer mesh, with the empty bands raised by HSE06's shift. Tauc's line is fitted where α is 30,000 to 200,000 per cm, and no gap is given where it ends well below the cells' lowest transitions. The index is at 633 nm, from ε∞ in a finite field, with that spectrum's dispersion.", "check_against_measurements": {"summary": "Against measurements on dense films and bulk glasses of oxides and oxynitrides, this method's mean error, and its root-mean-square error in a change, were: density 1% low and 5% (45 cases); Young's modulus 18% low and 21% (29 cases); index 1% high and 3% (34 cases); dielectric constant κ 3% low and 37% (76 cases); Tauc gap 13% low and 23% (31 cases, and 1 with no value). Over amorphous materials of all sorts, they were 1% high and 2% for 50 bond lengths, and 1% high and 13% for 53 coordination numbers. No formation energy or thermal conductivity was compared.", "properties": {"density": {"bar": "met", "least_change_taken_as_resolved": "12%"}, "Young's modulus": {"bar": "missed, with an error in a change of 21% (23% among films), against a bar of 11% and 64% for predicting no change", "least_change_taken_as_resolved": "26%"}, "refractive index": {"bar": "missed, with an error in a change of 4.1% among films, against a bar of 3.5% and 19% for predicting no change", "least_change_taken_as_resolved": "7%"}, "dielectric constant κ": {"bar": "missed, with an error in a change of 37% (45% among films), against a bar of 15% and 90% for predicting no change", "least_change_taken_as_resolved": "45%"}, "Tauc gap": {"bar": "missed, with an error in a change of 23%, against a bar of 9% and 39% for predicting no change", "least_change_taken_as_resolved": "26%"}, "mean bond length": {"bar": "missed, with an error in a change of 2.7% among films, against a bar of 2% and 22% for predicting no change", "least_change_taken_as_resolved": "4%"}, "mean coordination number": {"bar": "missed, with an error in a change of 13% (15% among films), against a bar of 10% and 69% for predicting no change", "least_change_taken_as_resolved": "17%"}}}, "atoms_in_the_cell": {"Al": 32, "Mg": 11, "O": 59}, "density_g_per_cm3": 3.187, "youngs_modulus_gpa": 170.652, "mean_coordination": 4.767, "mean_bond_length_angstrom": 1.876, "formation_energy_ev_per_atom": -3.185, "static_dielectric_constant": 8.973, "refractive_index": 1.679, "tauc_gap_ev": 5.36, "bulk_modulus_gpa": 123.548, "shear_modulus_gpa": 67.197, "electronic_dielectric_constant": 2.776, "hse06_gap_between_levels_at_gamma_ev": 5.382, "failures": [], "structure_from_the_learned_potential": {"cubic_cell_side_angstrom": 10.267, "positions_angstrom": {"Al": [[1.371, 8.651, 7.158], [2.458, 8.399, 3.987], [7.158, 3.598, 6.47], [1.027, 6.204, 10.046], [5.024, 9.563, 0.3], [0.85, 6.278, 2.469], [8.215, 2.366, 8.667], [6.685, 6.267, 1.44], [2.269, 3.321, 4.899], [2.379, 0.306, 9.371], [8.717, 9.872, 7.729], [3.219, 3.645, 9.26], [4.334, 5.268, 6.328], [3.514, 7.296, 1.491], [7.384, 4.061, 3.595], [9.886, 2.32, 3.294], [7.394, 8.214, 6.164], [8.491, 7.079, 3.966], [10.239, 1.311, 0.196], [1.957, 3.531, 1.772], [5.183, 2.18, 3.863], [7.452, 0.521, 0.321], [1.84, 5.678, 7.306], [6.535, 0.96, 5.868], [6.804, 8.016, 9.297], [9.889, 4.798, 5.139], [4.955, 9.958, 2.963], [5.318, 7.628, 4.839], [4.313, 6.469, 9.147], [0.651, 1.444, 7.226], [6.432, 4.835, 8.843], [3.654, 1.751, 6.55]], "Mg": [[4.44, 9.001, 7.573], [8.974, 4.407, 0.796], [4.304, 5.055, 3.193], [7.908, 10.095, 3.145], [0.03, 9.114, 1.712], [5.527, 3.415, 0.833], [10.138, 4.021, 8.434], [0.064, 9.605, 4.615], [9.326, 6.576, 7.72], [2.391, 0.589, 2.0], [5.435, 1.38, 8.631]], "O": [[5.712, 4.479, 7.021], [1.255, 10.209, 0.442], [9.535, 2.438, 7.307], [8.645, 3.356, 2.596], [3.235, 3.133, 0.666], [2.658, 4.667, 6.034], [5.715, 3.6, 2.84], [6.617, 2.638, 4.999], [8.724, 7.144, 5.807], [1.591, 8.287, 5.483], [1.817, 4.65, 8.814], [9.321, 0.916, 4.098], [0.52, 7.35, 1.115], [6.732, 2.115, 10.028], [4.012, 0.571, 9.918], [8.166, 8.219, 8.079], [2.71, 3.975, 3.273], [4.18, 8.771, 4.167], [9.684, 5.656, 9.498], [4.936, 6.307, 1.81], [6.915, 8.055, 4.303], [8.785, 0.622, 9.131], [0.879, 2.103, 1.935], [5.684, 8.009, 6.511], [9.447, 2.861, 9.983], [2.482, 6.92, 2.942], [0.093, 9.945, 7.0], [3.943, 9.008, 1.65], [6.952, 1.947, 7.372], [4.036, 1.2, 2.854], [1.027, 7.202, 8.077], [6.986, 4.818, 0.414], [7.734, 9.965, 6.263], [9.216, 8.551, 3.297], [6.107, 0.483, 4.129], [8.159, 4.467, 5.21], [4.696, 4.656, 9.477], [4.915, 0.517, 6.711], [7.895, 4.132, 8.122], [8.948, 0.412, 1.307], [1.938, 1.788, 6.083], [10.076, 6.016, 3.84], [0.188, 5.163, 6.75], [6.223, 10.176, 1.608], [6.167, 6.514, 8.675], [4.773, 5.989, 4.798], [1.496, 9.603, 3.185], [4.709, 8.201, 9.451], [3.564, 6.405, 7.516], [7.521, 5.822, 2.958], [0.491, 3.383, 4.487], [0.91, 4.891, 1.342], [1.262, 1.59, 8.894], [2.607, 9.59, 7.923], [2.846, 6.594, 0.024], [6.46, 9.84, 9.365], [3.831, 2.511, 8.094], [7.207, 7.723, 0.687], [4.017, 2.691, 5.109]]}}, "structure_relaxed_by_dft": {"cubic_cell_side_angstrom": 10.263, "positions_angstrom": {"Al": [[1.368, 8.648, 7.17], [2.455, 8.396, 3.992], [7.163, 3.599, 6.466], [1.021, 6.223, 10.027], [5.03, 9.56, 0.299], [0.842, 6.278, 2.46], [8.218, 2.367, 8.663], [6.677, 6.262, 1.443], [2.271, 3.315, 4.892], [2.39, 0.325, 9.369], [8.714, 9.867, 7.727], [3.211, 3.635, 9.255], [4.329, 5.254, 6.327], [3.508, 7.298, 1.486], [7.375, 4.054, 3.599], [9.876, 2.315, 3.295], [7.389, 8.206, 6.165], [8.484, 7.071, 3.964], [10.238, 1.313, 0.198], [1.945, 3.531, 1.771], [5.178, 2.181, 3.857], [7.455, 0.524, 0.319], [1.836, 5.677, 7.301], [6.543, 0.96, 5.858], [6.803, 8.012, 9.294], [9.889, 4.794, 5.136], [4.955, 9.953, 2.963], [5.311, 7.622, 4.838], [4.313, 6.467, 9.141], [0.655, 1.442, 7.219], [6.428, 4.828, 8.842], [3.654, 1.743, 6.545]], "Mg": [[4.439, 9.001, 7.574], [8.97, 4.41, 0.795], [4.298, 5.056, 3.189], [7.906, 10.084, 3.142], [0.037, 9.113, 1.717], [5.52, 3.405, 0.834], [10.138, 4.02, 8.433], [0.056, 9.6, 4.613], [9.311, 6.564, 7.72], [2.389, 0.599, 2.011], [5.442, 1.377, 8.619]], "O": [[5.716, 4.481, 7.017], [1.264, 10.216, 0.444], [9.538, 2.443, 7.304], [8.635, 3.347, 2.594], [3.219, 3.123, 0.663], [2.651, 4.658, 6.033], [5.709, 3.605, 2.839], [6.619, 2.642, 4.986], [8.72, 7.14, 5.805], [1.599, 8.282, 5.496], [1.818, 4.648, 8.805], [9.307, 0.909, 4.1], [0.513, 7.354, 1.109], [6.735, 2.118, 10.013], [4.027, 0.576, 9.906], [8.16, 8.215, 8.079], [2.706, 3.972, 3.269], [4.175, 8.769, 4.167], [9.678, 5.648, 9.493], [4.928, 6.305, 1.805], [6.909, 8.047, 4.299], [8.788, 0.621, 9.131], [0.872, 2.1, 1.941], [5.677, 8.009, 6.511], [9.449, 2.862, 9.982], [2.47, 6.927, 2.934], [0.096, 9.941, 7.009], [3.952, 9.006, 1.649], [6.96, 1.947, 7.361], [4.036, 1.201, 2.851], [1.024, 7.198, 8.09], [6.977, 4.812, 0.419], [7.734, 9.955, 6.261], [9.215, 8.543, 3.297], [6.108, 0.485, 4.125], [8.159, 4.468, 5.209], [4.687, 4.65, 9.472], [4.923, 0.516, 6.711], [7.894, 4.129, 8.123], [8.95, 0.411, 1.307], [1.939, 1.77, 6.069], [10.066, 6.009, 3.833], [0.186, 5.169, 6.747], [6.226, 10.183, 1.606], [6.167, 6.507, 8.682], [4.768, 5.981, 4.799], [1.496, 9.605, 3.192], [4.71, 8.201, 9.444], [3.56, 6.401, 7.508], [7.516, 5.815, 2.959], [0.491, 3.374, 4.488], [0.906, 4.889, 1.338], [1.263, 1.6, 8.889], [2.609, 9.59, 7.928], [2.842, 6.6, 0.017], [6.464, 9.838, 9.358], [3.83, 2.505, 8.087], [7.194, 7.725, 0.695], [4.018, 2.686, 5.108]]}}, "run_times": ["melt and quench on the learned potential PET-MAD-S 1.6 (with VASP's single points, to correct its pressure), 6 runs (100 to 102 atoms): 4,339 to 8,632 s each on 4 vCPUs (AMD EPYC).", "r²SCAN+rVV10 relaxation in VASP, 6 runs (100 to 102 atoms): 225 to 663 s each on 16 vCPUs (AMD EPYC, Intel Xeon).", "r²SCAN response to a field in VASP, 4 runs (100 to 102 atoms): 568 to 1,089 s each on 16 vCPUs (AMD EPYC, Intel Xeon).", "r²SCAN+rVV10 force constants in VASP, 4 runs (100 to 102 atoms): 424 to 733 s each on 16 vCPUs (AMD EPYC).", "r²SCAN+rVV10 elastic constants in VASP, 6 runs (100 to 102 atoms): 633 to 1,217 s each on 16 vCPUs (AMD EPYC, Intel Xeon).", "HSE06 levels in VASP, 4 runs (100 to 102 atoms): 80 to 190 s each on 16 vCPUs (AMD EPYC, Intel Xeon).", "r²SCAN optical spectrum in VASP, 4 runs (100 to 102 atoms): 247 to 512 s each on 16 vCPUs (AMD EPYC, Intel Xeon)."]}